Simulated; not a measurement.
{"formula": "Y3RuGa", "space_group": "Fmmm", "property": "relaxed structure and formation energy", "method": {"name": "r²SCAN", "program": "dft", "known_error": "On alloys and other crystals with few anions or none in our tests, it missed measured formation enthalpies by 0.05 eV per atom and volumes by 1.5% on average. Its competing phases and elements may have used any of our builds. Put on one zero, their energies agreed within 0.13 meV per atom in nine of ten, but about one magnetic run in fifty ended in another state."}, "notes": ["A learned potential took the relaxation's first steps, and DFT finished it. No distortion of lower symmetry was looked for, except any that an order of spins or orbitals brings, so the crystal may be unstable against one.", "The hull is built from a list of measured and predicted phases of these elements, in the same method. Most of those were relaxed by a learned potential and then loosely by DFT, which in a few left the potential's cell as it was.", "In our tests the cohesive energies of 22 transition metals missed by 0.4 eV per atom on average, and a compound carries its elements' errors in proportion.", "The states at the Fermi level are averaged over about 0.1 eV.", "A label such as Y1 counts that element's sites, in the structure's order.", "The formation energy is relative to hcp Y (ferromagnetic in r²SCAN, unlike the real metal; the moments lower that metal by about 40 meV per Y atom), hcp Ru and α-Ga.", "Our list of phases has no other structure of this formula, so none was compared."], "values": {"formation_energy_eV_per_atom": -0.461, "energy_above_hull_meV_per_atom": 46, "cohesive_energy_eV_per_atom": 4.76, "band_gap_eV": 0.0, "states_at_fermi_level_per_eV_per_atom": 0.49, "unenhanced_sommerfeld_coefficient_mJ_per_K2_per_mol_of_atoms": 1.15, "density_g_per_cm3": 6.1, "volume_Å3_per_atom": 23.81, "magnetic_order": "none", "dimensions_of_bonding": 3, "is_polar": false, "nearest_neighbours_Å": {"Ga–Ga": 2.46, "Y–Ru": 2.85}, "neighbours": {"Y1": "4 Ru at 2.97 Å, 6 Y (2 at 3.27, 2 at 3.58 and 2 at 3.64 Å) and 2 Ga at 3.32 Å", "Y2": "2 Ru at 2.85 Å, 4 Ga (2 at 3.13 and 2 at 3.60 Å) and 6 Y at 3.27 to 3.58 Å", "Ru": "8 Y (4 at 2.85 and 4 at 2.97 Å) and 2 Ru at 3.22 Å", "Ga": "1 Ga at 2.46 Å and 10 Y (4 at 3.13, 2 at 3.32 and 4 at 3.60 Å)"}, "lowest_mixture_of_other_formulas": [{"formula": "Y5Ru2", "space_group": "C2/c", "share_of_atoms": 0.467, "formation_energy_eV_per_atom": -0.323, "structure_is_from": "the Materials Project"}, {"formula": "YGa", "space_group": "Cmcm", "share_of_atoms": 0.311, "formation_energy_eV_per_atom": -0.764, "structure_is_from": "the Materials Project"}, {"formula": "Y5Ru3Ga2", "space_group": "I2_13", "share_of_atoms": 0.222, "formation_energy_eV_per_atom": -0.531, "structure_is_by_analogy": true}], "energy_above_that_mixture_meV_per_atom": 46}, "structure": {"cell": {"a": 6.437, "b": 9.391, "c": 15.757}, "sites": [["Y", "8i", 0, 0, 0.1957], ["Y", "16m", 0, 0.186, 0.3944], ["Ru", "8f", 0.25, 0.25, 0.25], ["Ga", "8g", 0.1912, 0, 0]], "relaxed_in": "r²SCAN", "before_relaxation": {"source": "a calculated one from the Alexandria database", "space_group": "Fmmm", "cell": {"a": 6.435, "b": 9.485, "c": 15.869}, "sites": [["Y", "8i", 0, 0, 0.195], ["Y", "16m", 0, 0.1841, 0.3936], ["Ru", "8f", 0.25, 0.25, 0.25], ["Ga", "8g", 0.1943, 0, 0]]}}, "notes_on_the_results": {"notes": ["No lower state came from starting with parallel spins."]}, "run_times": {"relaxation_and_ground_state": ["The learned potential PET-MAD, first guess at the structure, which DFT may not use (10 atoms): 11 s on 4 vCPUs (AMD EPYC).", "r²SCAN single point, 5 runs (10 atoms): from 10 s (144 k-points, light settings) to 24 s (144 k-points, spin-polarised, light settings) on 4 vCPUs (AMD EPYC), summing to 95 s.", "r²SCAN relaxation (10 atoms, 189 k-points, 6 steps): 11 s on 16 vCPUs (AMD EPYC).", "r²SCAN single point with band energies (10 atoms, 192 k-points, bands at 183 k-points): 14 s on 16 vCPUs (AMD EPYC).", "Together these used 14 vCPU-minutes."]}}